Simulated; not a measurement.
{"step": "RhO(chd)* → RhO* + chd*", "abbreviations": {"chd": "1,3-cyclohexadiene, C6H8"}, "face": "Rh(211)", "about": "Part of a network of reactions for the thermal atomic layer deposition of Rh on itself. The slab was cut from the crystal at rev-vdW-DF2's lattice (a = 3.811 Å), and is 8.4 Å thick, with its lowest 50% of atoms held. It has (111) terraces three atoms wide, between (100) steps. In rev-vdW-DF2's tests of this slab with Cl, CO and an adatom, a finer k-mesh than the energies' moved an energy of adsorption by up to 0.02 eV (1.3%), a wider cell (where the site was the same) by 0.006 eV (0.4%), and more held layers by 0.03 eV (1.7%), where the percentages are of those energies' mean size. The clean slab has no moment in rev-vdW-DF2, but r²SCAN+rVV10 has a magnetic state that is 2 meV an atom lower, which isn't used.", "method": "Plane-wave PAW DFT in our DFT code. rev-vdW-DF2 made the structures and vibrations, from starts that learned potentials proposed, and r²SCAN+rVV10, optB88-vdW and RPBE are single points on those structures. optB88-vdW is close kin to rev-vdW-DF2, so their agreement shows little, and RPBE has no dispersion, so it binds large fragments too weakly. A star marks what is adsorbed. Each fragment is alone in its cell on a clean face, where a film that grows is crowded and rough. Energies are electronic, with no zero-point energy unless they say so. The slab is Rh72, with its lowest 36 atoms held, in a cell of 1.07 nm² by 25 Å, with a dipole correction. Its k-mesh is 2×2 shifted for structures and 3×3 for energies, which are extrapolated from a Gaussian smearing of 0.2 eV. Each energy had a search for lower electronic states. rev-vdW-DF2's also tested for a magnet, and the other methods have spin only where it found one. Wavenumbers are with the slab held still, so by the reduced mass the stretch of a bond to one of its atoms is too low, by up to about half where that atom is much the lighter. Reactants and products are each at their lowest found, and apart, from runs that aren't among those timed here. Atoms count as bonded within 1.22 times the sum of their covalent radii plus 0.1 Å, and hollows of different stacking aren't told apart.", "search": "The learned potential PET-MAD began 32 scans, and refined the lowest, which it also tried at 24 other places. Another learned potential climbed from 32 copies of the lowest tops. DFT tried 2 of the lowest paths, and a lower one may exist. Moves between sites and conformers are taken to be faster than the step. One calculator jumped between all these structures, which is the likely cause of any warning on its trajectory's energy.", "known_errors": ["Against 15 barriers of small molecules on Ru, Rh, Ir and NiAl, derived from measurements (three are those of functionals that match molecular beams, one of them RPBE), the mean absolute error was 0.41 eV (46% of the mean size) in rev-vdW-DF2, 0.50 (55%) in r²SCAN+rVV10, 0.35 (39%) in optB88-vdW and 0.16 (18%) in RPBE. On average rev-vdW-DF2 put the 7 from the gas 0.56 eV (77%) too low, the 5 splittings on the surface 0.29 eV (31%) too low and the 3 recombinations 0.28 eV (22%) too high. In rev-vdW-DF2, 29 differences between them of over 0.2 eV (0.87 on average) were 58% off, and 86% had the right sign. So rev-vdW-DF2 missed our pass mark (0.2 eV and 25%, with differences under 50% off and 85% right in sign). RPBE met it. Trends between faces are barely tested. No measured case had a halogen, a precursor or a large ligand, or was on Mo or a silicide.", "In all 26 whole reactions that were checked against tabulated enthalpies (of metal halides, carbonyls and RuO₄), all four methods put the way from the gaseous precursor to the film too far uphill, by a mean 1.6 to 1.9 eV a molecule (47% to 57% of the mean size). Their spread doesn't show this error, and how it's shared among the steps is unknown.", "A random 162 steps were searched again on PET-MAD alone, about three times as hard and from another seed. In rev-vdW-DF2 its top was over 0.1 eV lower (about 14% of a typical barrier) in 24, and that much higher in 11. Only 10 of the lower ones were converged saddles that lead to the products, and those were at most 0.5 eV lower.", "As a test of the program alone, VASP made r²SCAN+rVV10 single points on the same structures for 1099 steps of smaller fragments without spin. Its barriers differed from our DFT code's by a mean 0.004 eV (0.6% of their mean size), and by at most 0.03."], "outcome": "The top is a saddle that was converged on DFT's forces, with a negative curvature along its mode. DFT relaxations from its two sides gave the structures before and after it. Those could stop at 0.05 eV/Å, so either may be a shelf and no true minimum.", "top_above_the_reactants_eV": {"rev-vdW-DF2": 0.12, "r²SCAN+rVV10": 0.13, "optB88-vdW": 0.14, "RPBE": 0.14, "range": "0.02 eV, 15% of their mean size (0.02 eV without RPBE)"}, "reaction_energy_eV": {"rev-vdW-DF2": -0.6, "r²SCAN+rVV10": -0.64, "optB88-vdW": -0.58, "RPBE": -0.69, "range": "0.11 eV, 18% of their mean size (0.06 eV without RPBE)", "signs": "agree"}, "rates": {"about": "By transition-state theory, at kT/h over the highest in free energy of the top and the two sides, with no tunnelling, diffusion or count of equivalent paths. Where two fragments meet, a constant is per site, and is to be multiplied by both coverages. The adsorbate's atoms vibrate harmonically on a rigid slab, with imaginary modes and those under 50 cm⁻¹ raised to that, which understates the entropy of what is loosely bound.", "°C": [200, 300, 400], "forward": {"rev-vdW-DF2_zero_point_change_to_the_top_eV": 0.0, "rev-vdW-DF2_prefactor_over_the_top_at_300_°C_per_s": "2.9e+12", "log10_rate_constant_per_s": {"rev-vdW-DF2": [11.2, 11.4, 11.6], "r²SCAN+rVV10": [11.1, 11.4, 11.5], "optB88-vdW": [11.0, 11.2, 11.4], "RPBE": [11.0, 11.3, 11.5], "range": [0.2, 0.2, 0.2], "range_without_RPBE": [0.2, 0.2, 0.2]}}, "backward": {"rev-vdW-DF2_zero_point_change_to_the_top_eV": -0.04, "rev-vdW-DF2_prefactor_over_the_top_at_300_°C_per_s": "4.0e+12", "log10_rate_constant_per_s": {"rev-vdW-DF2": [5.3, 6.6, 7.5], "r²SCAN+rVV10": [4.8, 6.2, 7.1], "optB88-vdW": [5.3, 6.6, 7.5], "RPBE": [4.1, 5.6, 6.7], "range": [1.2, 1.0, 0.8], "range_without_RPBE": [0.5, 0.4, 0.4]}}}, "in_rev-vdW-DF2": {"apart": {"RhO(chd)*": "Rh to 5 Rh; C to 1 Rh (×3); O to 1 Rh", "RhO*": "Rh to 5 Rh; O to 2 Rh", "chd*": "C to 1 Rh (×4)"}, "along_the_path": {"before": {"eV_against_the_top_on_the_structures_mesh": -0.13, "parting_Rh1–C14_Å": 2.14, "bonded": "Rh to 5 Rh; C to 1 Rh (×3); O to 1 Rh"}, "top": {"eV_against_the_top_on_the_structures_mesh": 0.0, "parting_Rh1–C14_Å": 2.4, "bonded": "Rh to 5 Rh; C to 1 Rh (×4); O to 1 Rh"}, "after": {"eV_against_the_top_on_the_structures_mesh": -0.06, "parting_Rh1–C14_Å": 2.84, "bonded": "Rh to 5 Rh; C to 1 Rh (×4); O to 1 Rh"}}, "at_the_top": {"bonds_to_the_slab_Å": {"Rh1–Rh(s)": [2.61, 2.63, 2.63, 2.69, 2.7], "C2–Rh(s)": [2.16], "C4–Rh(s)": [2.18], "C6–Rh(s)": [2.15], "C14–Rh(s)": [2.47], "O16–Rh(s)": [1.88]}, "own_bonds_Å": {"C2–C4": 1.46, "C4–C6": 1.43, "C6–C8": 1.51, "C8–C11": 1.54, "Rh1–C14": 2.4, "C2–C14": 1.43, "C11–C14": 1.51, "Rh1–O16": 1.91}, "bader_charge_e": -0.42, "bader_charges_e": {"Rh1": 0.36, "C2": -0.08, "C4": -0.08, "C6": -0.08, "C8": 0.05, "C11": 0.03, "C14": -0.12, "O16": -0.73}, "work_function_eV": {"clean": 5.15, "with_it": 4.51}, "d_band_centre_of_the_bonded_atoms_when_clean_eV": -1.73, "largest_move_of_a_slab_atom_Å": 0.16, "wavenumbers_cm-1": "69i 76 85 110 119 149 165 170 200 280 340 387 439 500 509 537 545 702 737 799 812 855 888 896 916 966 999 1049 1096 1117 1155 1215 1255 1283 1328 1344 1368 1389 1407 1429 2710 2880 2911 2955 2971 2990 3035 3056", "structure_Å": "Rh1 0.00 0.00 0.80; C2 -3.02 -0.45 2.18; H3 -2.88 -1.46 2.58; C4 -4.39 0.06 2.09; H5 -5.20 -0.65 2.26; C6 -4.65 1.46 2.15; H7 -5.66 1.77 2.46; C8 -3.54 2.40 2.58; H9 -3.73 3.42 2.22; H10 -3.57 2.44 3.69; C11 -2.14 1.95 2.13; H12 -1.37 2.46 2.71; H13 -2.00 2.31 1.08; C14 -1.91 0.46 2.19; H15 -1.05 0.12 2.79; O16 0.22 -1.71 1.63; Rh(s) -1.08 0.94 -1.41; Rh(s) 1.04 -0.79 -1.46; Rh(s) 1.35 1.73 -0.65; Rh(s) -2.49 -0.72 0.10; Rh(s) -0.38 -2.58 0.08; Rh(s) -4.63 0.89 0.08"}}, "doubts": ["Some of these results are doubtful; see the notes after them."], "notes_on_the_results": {"doubts": ["RhO(chd)* has a ring that lies on the slab, and holds its Rh by only one carbon, so it's well on the way to splitting."]}, "run_times": ["a search for a fragment's poses with the learned potential PET-MAD (88 atoms): 1,114 s on 16 vCPUs (Intel Xeon).", "a search for a step's saddles with the learned potential PET-MAD (88 atoms): 1,054 s on 16 vCPUs (AMD EPYC).", "rev-vdW-DF2 search for a saddle and its ends in our DFT code, with the learned potential PET-MAD choosing the steps (88 atoms): 1,341 s on 16 vCPUs (AMD EPYC).", "rev-vdW-DF2 relaxation of a slab in our DFT code (72 atoms): 34 s on 16 vCPUs (AMD EPYC).", "rev-vdW-DF2 single point on a slab in our DFT code, with a search for lower electronic states, 3 runs (72 to 88 atoms): 25 to 444 s each on 16 vCPUs (AMD EPYC, Intel Xeon).", "r²SCAN+rVV10 single point on a slab in our DFT code, with a search for lower electronic states, 2 runs (72 to 88 atoms): 122 to 264 s each on 16 vCPUs (AMD EPYC).", "optB88-vdW single point on a slab in our DFT code, with a search for lower electronic states, 2 runs (72 to 88 atoms): 38 to 64 s each on 16 vCPUs (AMD EPYC).", "RPBE single point on a slab in our DFT code, with a search for lower electronic states, 2 runs (72 to 88 atoms): 29 to 56 s each on 16 vCPUs (AMD EPYC).", "searches for saddles and their ends with a learned potential, and not DFT (88 atoms): 34 s on one shared H100.", "rev-vdW-DF2 force constants of an adsorbate by finite differences in our DFT code, 3 runs (88 atoms): 908 to 1,756 s each on 16 vCPUs (Intel Xeon)."]}